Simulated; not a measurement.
{"formula": "PbMgMnBr6", "space_group": "P-31c", "property": "relaxed structure and formation energy", "method": {"name": "r²SCAN+U+rVV10 (U = 1.7 eV on Mn)", "program": "dft", "known_error": "On oxides and halides with a U in our tests, it missed measured formation enthalpies by 0.03 eV per atom and volumes by 2% on average. Its competing phases and elements may have used any of our builds. Put on one zero, their energies agreed within 0.13 meV per atom in nine of ten, but about one magnetic run in fifty ended in another state."}, "notes": ["A learned potential took the relaxation's first steps, and DFT finished it. No distortion of lower symmetry was looked for, except any that an order of spins or orbitals brings, so the crystal may be unstable against one.", "The values with spin–orbit coupling rest on a further run, with no atom moved and the spins started along c. All the others leave it out. In our tests on four compounds of Pb, formation energies lay 0.12 eV per atom below measured enthalpies on average without the coupling, and 0.03 below with it.", "The hull is built from a list of measured and predicted phases of these elements, in the same method. Most of those were relaxed by a learned potential and then loosely by DFT, which in a few left the potential's cell as it was.", "The energies of the metals with a U, and of O₂, F₂ and Cl₂, each have a shift that is fitted to measured formation enthalpies.", "Our list of phases has no other structure of this formula, so none was compared.", "In our tests on five chlorides and bromides, the gap in r²SCAN with a U was up to 1.5 eV too narrow.", "With spin–orbit coupling a gap in r²SCAN+U+rVV10 is usually too narrow, so it needn't be nearer the real one than the gap without.", "r²SCAN+U+rVV10 can choose the wrong magnetic order, or give one to a crystal that really has none."], "structure": {"cell": {"a": 6.882, "c": 12.926}, "sites": [["Pb", "2b", 0, 0, 0], ["Mg", "2c", "1/3", "2/3", 0.25], ["Mn", "2d", "2/3", "1/3", 0.25], ["Br", "12i", -0.0019, 0.3619, 0.6322]], "relaxed_in": "r²SCAN+U+rVV10 (U = 1.7 eV on Mn)", "before_relaxation": {"source": "a calculated one from the Alexandria database", "space_group": "P-31c", "cell": {"a": 6.953, "c": 13.175}, "sites": [["Pb", "2b", 0, 0, 0], ["Mg", "2c", "1/3", "2/3", 0.25], ["Mn", "2d", "2/3", "1/3", 0.25], ["Br", "12i", 0.0009, 0.3632, 0.6344]]}}, "values": {"formation_energy_eV_per_atom": -1.308, "energy_above_hull_meV_per_atom": 33, "band_gap_eV": 3.48, "gap_is_direct": false, "least_direct_gap_eV": 3.5, "density_g_per_cm3": 4.8, "volume_Å3_per_atom": 29.46, "magnetic_order": "antiferromagnetic", "kind_of_order_is_decided_in_this_method": true, "net_moment_μB_per_formula_unit": 0.0, "formation_energy_with_spin_orbit_eV_per_atom": -1.273, "band_gap_with_spin_orbit_eV": 2.61, "dimensions_of_bonding": 3, "is_polar": false, "nearest_neighbours_Å": {"Mg–Br": 2.67, "Mn–Br": 2.68, "Pb–Br": 3.03}, "neighbours": {"Pb": "6 Br at 3.03 Å [PbBr₆ octahedron]", "Mg": "6 Br at 2.67 Å [MgBr₆ octahedron, angles 84 to 95°]", "Mn": "6 Br at 2.68 Å [MnBr₆ octahedron, angles 84 to 95°]", "Br": "1 Mg at 2.67 Å, 1 Mn at 2.68 Å and 1 Pb at 3.03 Å"}, "shortest_distances_of_other_pairs_Å": {"Mg–Mn": 3.97}, "lowest_mixture_of_other_formulas": [{"formula": "MgBr2", "space_group": "P-3m1", "share_of_atoms": 0.333, "formation_energy_eV_per_atom": -1.71, "structure_is_from": "the Materials Project"}, {"formula": "MnBr2", "space_group": "P-3m1", "share_of_atoms": 0.333, "formation_energy_eV_per_atom": -1.259, "structure_is_from": "the Materials Project"}, {"formula": "PbBr2", "space_group": "Pnma", "share_of_atoms": 0.333, "formation_energy_eV_per_atom": -1.055, "structure_is_from": "the Materials Project"}], "energy_above_that_mixture_meV_per_atom": 33}, "notes_on_the_results": {"notes": ["The lowest orders that were compared lie within 1 meV per magnetic atom of each other, so in this method the crystal would order only below about 10 K, if at all, unless other pairs of spins couple more strongly.", "Through its 6 Br, Pb shares corners with 6 Mg and 6 Mn. Through its 6 Br, Mg shares edges with 3 Mn, and corners with 6 Pb. Through its 6 Br, Mn shares edges with 3 Mg, and corners with 6 Pb.", "The formation energy is relative to fcc Pb, hcp Mg, Mn's fitted energy and solid Br₂.", "Occupations of the d shells' natural orbitals, out of 1 for each spin, with U = 1.7 eV on Mn: Mn, majority 1.00 × 3, 0.99 × 2 and minority 0.10 × 2, 0.02 × 3.", "The band gap is indirect, from a point near k = (0.33, 0.33, 0.25) to H. At their nearest, the two edges' k-points lie 0.12 Å⁻¹ apart. The least direct gap lies at a point near k = (0.33, 0.33, 0.42). Here k is in the reciprocal axes of the conventional cell."]}, "run_times": {"relaxation_and_ground_state": ["The learned potential PET-OMat, first guess at the structure, which DFT may not use (18 atoms): 9 s on 4 vCPUs (AMD EPYC).", "r²SCAN+U+rVV10 single point, 3 runs (18 atoms, 32 k-points, spin-polarised): from 20 s (light settings) to 34 s on 4 vCPUs (Intel Xeon), summing to 79 s.", "r²SCAN+U+rVV10 single point, 6 runs (spin-polarised): from 10 s (18 atoms, 75 k-points) to 24 s (36 atoms, 16 k-points, light settings) on 16 vCPUs, summing to 1.9 min.", "r²SCAN+U+rVV10 relaxation (18 atoms, 32 k-points, spin-polarised, 5 steps): 14 s on 16 vCPUs (Intel Xeon).", "r²SCAN+U+rVV10 single point with band energies, 3 runs (18 atoms, spin-polarised): from 13 s (18 k-points, bands at 12 k-points) to 39 s (75 k-points, bands at 26 k-points) on 16 vCPUs (Intel Xeon), summing to 84 s.", "r²SCAN+U+rVV10+SOC single point with band energies, 2 runs (18 atoms, 18 k-points): 15 s (bands at 12 k-points) and 36 s (with a search for the band edges over many further k-points) on 16 vCPUs.", "Together these used 76 vCPU-minutes."]}}